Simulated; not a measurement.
{"formula": "KNa2P", "space_group": "Pmmn", "property": "refractive index and optical absorption", "method": {"name": "r²SCAN+rVV10 by independent particles, moved to HSE06's gap, without excitons, local fields, phonons or spin–orbit coupling", "program": "dft", "known_error": "In our tests on 54 crystals with direct gaps over 1.2 eV, it missed the refractive index measured below the gap by 3% on average, while Abbe numbers were about a quarter too high, and absorption near the edge was often only half the measured."}, "caution": "Some of these results are doubtful; see the notes after them.", "values": {"refractive_index_at_long_wavelengths": 2.53, "electronic_permittivity": 6.4, "refractive_index_at_589_nm": 2.87, "refractive_index_at_589_nm_by_polarisation": {"along a": 2.66, "along b": 2.87, "along c": 3.07}, "birefringence_at_long_wavelengths": 0.178, "birefringence_at_589_nm": 0.412, "abbe_number": null, "onset_of_direct_absorption_at_1_per_μm_eV": 1.11, "onset_above_band_gap_eV": 0.18, "onset_of_direct_absorption_at_10_per_μm_eV": 2.1, "direct_absorption_at_589_nm_per_μm": 10, "efficiency_of_an_ideal_solar_cell_0.5_μm_thick_by_direct_absorption_percent": 27.0}, "structure": {"origin_choice": 2, "cell": {"a": 4.912, "b": 6.455, "c": 6.925}, "sites": [["K", "2a", 0.25, 0.25, 0.0661], ["Na", "4e", 0.25, 0.023, 0.6186], ["P", "2b", 0.25, 0.75, 0.2835]], "relaxed_in": "r²SCAN+rVV10", "starting_structure": "a calculated one from the Alexandria database"}, "ground_state": {"method": "r²SCAN+rVV10", "program": "dft", "energy_above_hull_meV_per_atom": 27, "magnetic_order": "none"}, "notes_on_the_results": {"notes": ["Every transition is moved up by 0.20 eV, which makes the least direct gap 0.93 eV, as in HSE06. That is also its band gap.", "The transition across r²SCAN+rVV10's least direct gap, at Γ, is allowed: its Kane energy 2|p|²/m is 1.35 eV, as a mean over polarisations (4.1 along a, 0.00 along b and 0.00 along c).", "Some polarisation reaches 1 per μm at 0.95 eV, and at 1.22 eV all of them do, a spread of 0.26 eV. By axis, it is first reached at 0.95 eV along a, 1.22 eV along b and 1.19 eV along c.", "Up to 8 eV, the mean ε₂, smoothed by 0.1 eV, has peaks of 9.9 at 3.0 eV, 9.2 at 4.0 eV and 3.4 at 6.1 eV.", "Light of 589 nm lies above the direct gap, so the index there is the real part of a complex one, which we haven't tested and which can change fast with the wavelength. The mean index rises by 0.3014 from 656 to 486 nm, for an Abbe number of 6.2, which doesn't count, since the crystal absorbs at or near those wavelengths.", "Sunlight (AM1.5G) offers 51.8 mA/cm² above the band gap of 0.93 eV, of which a film 500 nm thick on a mirror, with no reflection at its front, absorbs 45.9. With only the radiative loss of a perfect absorber with that gap, a film's efficiency would be 27.0%.", "The onsets share the error of HSE06's gap. In our tests on 27 semiconductors to which it gave under 1 eV, HSE06 missed the measured gap by 0.2 eV on average.", "The remaining notes are on the crystal's structure and ground state.", "Another structure of this formula, one built by analogy with a form of KNa₂Sb, in space group Fm-3m, lies 11 meV per atom below the crystal.", "At its size, the gap in r²SCAN+rVV10 is typically 20 to 40% too narrow, by our tests, and can be under half the real one."]}, "run_times": {"this_property": ["HSE06 single point with band energies (8 atoms, 72 k-points, bands at 5 k-points): 10 s on 16 vCPUs (AMD EPYC).", "r²SCAN+rVV10 single point with independent-particle optics (8 atoms, 160 k-points, 80-point k-mesh for the optics, 72 bands, k·p interpolation between the k-points): 23 s on 4 vCPUs (AMD EPYC).", "r²SCAN+rVV10 single point with independent-particle optics (8 atoms, 160 k-points, 1 k-point for the optics, 13 empty bands): 15 s on 4 vCPUs (AMD EPYC).", "Together these used 5.2 vCPU-minutes."]}}